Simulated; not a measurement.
{"property": "core-level binding energies and their shifts (XPS)", "surface": "hydroxylated MgO(111), with 13.1 bridging OH per nm²", "species": "What this step leaves on the surface.", "step": "First ligand exchange, on hydroxylated MgO(111), with 13.1 bridging OH per nm²: MoO₂Cl₂ binds at O–H and loses Cl as HCl", "equation": "O–H* + MoO₂Cl₂ → O–MoO₂Cl* + HCl", "notation": "A star marks what is bound to the surface.", "molecules": ["MoO₂Cl₂, dichlorodioxomolybdenum", "HCl, hydrogen chloride"], "structure_from": "r²SCAN+rVV10 in our DFT code relaxed it, after a search with a learned potential. In that functional the step's energy is -1.41 eV, where a negative one is downhill. That doesn't show that the step occurs, and the product may have lower forms.", "series": ["Core levels after a step on several surfaces: MoO₂Cl₂ binds at X–H and loses Cl as HCl, changing the surface"], "slab": "The slab was cut from the bulk crystal, with 3 layers of Mg, of which the lowest is held. Both its outer planes are of OH. Here its cell has 50 O, 36 Mg, 23 H, Mo and Cl in all, on 0.91 nm², which makes 1.09 of the added species per nm².", "definition": "A binding energy is the energy that takes one electron out of that atom's core shell, with the other electrons relaxed and the nuclei held, as in the main line of an X-ray photoelectron spectrum (XPS). It counts from the clean face's vacuum level, with the substrate's own lines held where they are on the clean face, as spectra are aligned in practice. A measured spectrum counts from the sample's Fermi level, and so lies several eV lower, so it's the distances between the lines here, the substrate's included, that compare with one. A shift is this line less the other, so that a positive one is a higher binding energy. Its initial-state part is the change in the depth of the shell's Kohn–Sham level without a hole, and its final-state part is the rest, which is negative where the hole is better screened. Satellites, multiplets and vibrations are left out.", "method": "Plane-wave PAW DFT in VASP 6.6.1, in r²SCAN, HSE06 and PBEsol, all on that one structure, with a cutoff of 450 eV, real-space projectors, Gaussian smearing of 0.05 eV, the Γ point, and the Coulomb kernel cut off across the vacuum. The PAW files are O, Mg_GW, H, Mo_sv and Cl_GW. Each energy is the difference of two self-consistent total energies, with and without the hole (ΔSCF). The hole is spherical and has no spin, and the rest of the core is frozen. The runs have no spin. The electron leaves the slab. Our own classical correction turns the thin slab, with a hole in every cell, into a thick solid with one hole. It treats the hole as a charge in a layered dielectric (after Komsa and Pasquarello, Phys. Rev. Lett. 110, 095505, 2013), whose permittivity is the slab's own answer to a field in r²SCAN. With a hole the bands' fillings are held, with few or no empty bands, so VASP's warnings of too few bands and of their order are expected. The energy is minimised until a step gains under 3 meV, or for at most 16 steps (twice, if those still gain over 30), in PBEsol from the ground state's orbitals, and then in each other functional from the last one's. That aims at the state which grows out of the ground state, though where the hole pulls an empty level down, electrons can drift into it. Charges are Bader's, from critic2, and count the hole's own. They're only a rough guide to a shift, since a hole makes its atom's basin swell, and the border between two atoms of one element moves easily. So a species' gain of Bader electrons overstates what the hole draws from the slab, most of all where its atom is bonded to the surface. A bond here is a distance within about 0.4 Å of the sum of two covalent radii.", "scale": "", "known_errors": "Our lab check was on OH, water and small molecules on oxides, half of them on TiO₂. r²SCAN missed 14 measured shifts between two lines of one element in one sample by 0.30 eV on average, or 11% of their mean size (HSE06 by 0.31 eV and PBEsol by 0.29 eV), and by 1.1 at most, and had the right sign in 14 of the 14 of 0.2 eV or more. It missed 4 distances between lines of unlike elements by 0.34 eV on average, or 0.16% (HSE06 by 0.26 eV and PBEsol by 0.53 eV), and by 0.5 at most. That met our own marks. It had no case like this one, with such a species on this sort of substrate, so these values' errors may be larger. A transition metal's own line in a compound is less sure: r²SCAN missed 6 measured shifts of Ti, Cr, Fe and Co between gases by 0.45 eV on average, or 18% (HSE06 by 0.30 eV). The scale of Mo and Mg is set in a metallic crystal, and carries over to other materials less well. On such scales r²SCAN's binding energies of gases were off from measurements by -0.1 to +0.1 eV for Sn, -1.2 to -0.3 eV for Ti, -1.1 to -0.3 eV for Cr, +0.3 to +0.4 eV for Fe and +0.2 to +0.9 eV for Co (at most 0.3%), and no other element was tested. A distance between such a line and another element's has that error too, and shifts between like compounds should be surer. On the molecules by which we chose the PAW files, r²SCAN's shifts differed on average from those of all-electron PySCF, whose whole core relaxes, by 0.17 eV for Mo (3%; 4 molecules; 0.04 eV in the final-state part alone), 0.09 eV for Cl (3%; 7 molecules; 0.03 eV in the final-state part alone), 0.03 eV for O (2%; 8 molecules; 0.05 eV in the final-state part alone) and 0.29 eV for Mg (12%; 4 molecules; 0.07 eV in the final-state part alone). In tests on a few insulators and semiconductors, a line moved by 0.03 eV on average and 0.16 at most with the holes twice as far apart, at the same coverage (21 holes, in PBEsol); by 0.03 eV on average and 0.10 at most with a thicker slab (9 holes, in PBEsol); by 0.01 eV on average and 0.08 at most with a finer k-mesh (15 holes, in PBEsol); by 0.03 eV on average and 0.13 at most with a cutoff of 600 eV and exact projectors (9 holes, in r²SCAN). Between our thin slabs of one compound, the distance of the substrate's own lines from each other varies by up to about 0.4 eV (0.7 in SrTiO₃). No shift of a surface species from a free molecule was checked against measurements, and such a one also has the error of the face's vacuum level. The lines are for this coverage, and include the field of the species in the other cells. In three PBEsol tests outside metals, a quarter of the coverage moved a line by 0.14 to 0.37 eV, or 14 to 27% of the species' change to the vacuum level. A line also depends on its structure: bonds 0.02 Å shorter moved one molecule's Hf 4f by 0.22 eV.", "substrate": {"about": "Its own lines are of a hole on one atom near the clean slab's middle, which is only 3 Å under its outermost atoms, moved by their initial-state shifts to the mean of that element's atoms there.", "binding_energy_eV": {"Mg 2p3/2": {"r²SCAN": 51.51, "HSE06": 51.55, "PBEsol": 51.35}, "O 1s": {"r²SCAN": 532.23, "HSE06": 532.09, "PBEsol": 532.36}}, "electronic_permittivity_in_the_slab's_middle_in_r²SCAN": 2.9, "change_of_the_vacuum_level_from_the_clean_face's_in_r²SCAN_eV": 2.86}, "lines": [{"line": "Mo 3d5/2", "atom": "Mo1", "which_is": "Mo in ClMoO2, bonded to 2 O and Cl, and to 3 O of the surface", "atoms_like_it_with_itself": 1, "bond_lengths_ang": {"O": [1.7, 1.7], "Cl": [2.44], "surface O": [1.85, 2.42, 2.42]}, "height_over_the_clean_face's_outermost_heavy_atom_ang": 1.6, "doubt": "Its energy was slow to settle, probably as electrons drifted into a level that the hole pulls down. So every functional's value may include some or all of that transfer, and a measured line may be split, or lie higher. The functionals differ by over 1 eV, which is far more than usual.", "binding_energy_eV": {"r²SCAN": 234.85, "HSE06": 235.6, "PBEsol": 234.39}, "shifts": [{"from": "free MoO2Cl2's Mo bonded to 2 O and 2 Cl", "eV": {"r²SCAN": -4.77, "HSE06": -4.67, "PBEsol": -4.75}, "initial-state_part_in_r²SCAN_eV": -3.4, "final-state_part_in_r²SCAN_eV": -1.37}], "in_r²SCAN": {"bader_charge_without_and_with_the_hole_e": [2.62, 2.33], "species'_gain_of_bader_electrons_with_the_hole": 0.54, "correction_for_the_hole's_images_already_included_eV": 3.24}}, {"line": "Cl 2p3/2", "atom": "Cl2", "which_is": "Cl in ClMoO2, bonded to Mo", "atoms_like_it_with_itself": 1, "bond_lengths_ang": {"Mo": [2.44]}, "hydrogen_bonds": ["accepted from O, 2.41 Å from the H"], "height_over_the_clean_face's_outermost_heavy_atom_ang": 2.7, "binding_energy_eV": {"r²SCAN": 201.39, "HSE06": 201.39, "PBEsol": 201.46}, "shifts": [{"from": "free MoO2Cl2's Cl bonded to Mo", "eV": {"r²SCAN": -5.16, "HSE06": -5.2, "PBEsol": -5.11}, "initial-state_part_in_r²SCAN_eV": -4.24, "final-state_part_in_r²SCAN_eV": -0.92}], "in_r²SCAN": {"bader_charge_without_and_with_the_hole_e": [-0.64, 0.06], "species'_gain_of_bader_electrons_with_the_hole": 0.25, "correction_for_the_hole's_images_already_included_eV": 3.44}}, {"line": "O 1s", "atom": "O3", "which_is": "O in ClMoO2, bonded to Mo", "atoms_like_it_with_itself": 2, "bond_lengths_ang": {"Mo": [1.7]}, "hydrogen_bonds": ["accepted from O, 2.09 Å from the H"], "height_over_the_clean_face's_outermost_heavy_atom_ang": 2.4, "doubt": "Its energy was slow to settle, probably as electrons drifted into a level that the hole pulls down. So every functional's value may include some or all of that transfer, and a measured line may be split, or lie higher. ", "binding_energy_eV": {"r²SCAN": 533.29, "HSE06": 533.31, "PBEsol": 533.38}, "shifts": [{"from": "the substrate's own line", "eV": {"r²SCAN": 1.06, "HSE06": 1.22, "PBEsol": 1.01}, "initial-state_part_in_r²SCAN_eV": 2.05, "final-state_part_in_r²SCAN_eV": -0.99}, {"from": "free MoO2Cl2's O bonded to Mo", "eV": {"r²SCAN": -5.11, "HSE06": -5.13, "PBEsol": -5.09}, "initial-state_part_in_r²SCAN_eV": -3.95, "final-state_part_in_r²SCAN_eV": -1.16}], "in_r²SCAN": {"bader_charge_without_and_with_the_hole_e": [-0.85, -0.55], "species'_gain_of_bader_electrons_with_the_hole": 0.35, "correction_for_the_hole's_images_already_included_eV": 3.31}}, {"line": "O 1s", "atom": "O4", "which_is": "surface O bonded to H and 3 Mg, and to Mo of the species", "atoms_like_it_with_itself": 2, "bond_lengths_ang": {"H": [0.96], "Mg": [2.07, 2.07, 2.19], "species Mo": [2.42]}, "height_over_the_clean_face's_outermost_heavy_atom_ang": 0.1, "binding_energy_eV": {"r²SCAN": 534.38, "HSE06": 534.29, "PBEsol": 534.35}, "shifts": [{"from": "the substrate's own line", "eV": {"r²SCAN": 2.15, "HSE06": 2.2, "PBEsol": 1.99}, "initial-state_part_in_r²SCAN_eV": 1.69, "final-state_part_in_r²SCAN_eV": 0.46}], "in_r²SCAN": {"bader_charge_without_and_with_the_hole_e": [-1.44, -0.95], "correction_for_the_hole's_images_already_included_eV": 3.15}}, {"line": "O 1s", "atom": "O5", "which_is": "surface O bonded to 3 Mg, and to Mo of the species", "atoms_like_it_with_itself": 1, "bond_lengths_ang": {"Mg": [2.04, 2.04, 2.12], "species Mo": [1.85]}, "height_over_the_clean_face's_outermost_heavy_atom_ang": 0.0, "binding_energy_eV": {"r²SCAN": 533.21, "HSE06": 533.1, "PBEsol": 533.32}, "shifts": [{"from": "the substrate's own line", "eV": {"r²SCAN": 0.98, "HSE06": 1.01, "PBEsol": 0.96}, "initial-state_part_in_r²SCAN_eV": 1.51, "final-state_part_in_r²SCAN_eV": -0.53}], "in_r²SCAN": {"bader_charge_without_and_with_the_hole_e": [-1.27, -0.79], "correction_for_the_hole's_images_already_included_eV": 3.21}}], "agreement_of_the_functionals": {"shifts_whose_sign_they_agree_on": 6, "shifts_whose_sign_they_disagree_on": 0, "their_mean_span": "0.12 eV, or 4% of the shifts' mean size"}, "clean_face's_top_atoms'_binding_energies_in_r²SCAN_eV": ["O bonded to H and 3 Mg, 0.0 Å deep: 534.41", "O bonded to 6 Mg, 2.3 Å deep: 532.23"], "structure": {"about": "In Å, with z along the outward normal. The atoms with lines are numbered, and the rest of the species and the slab's nearest atoms follow.", "cell_ang": [[10.276, 0.0, 0.0], [-5.138, 8.899, 0.0], [0.0, 0.0, 21.0]], "atoms": ["Mo1 0.00 0.00 0.00", "Cl2 -1.08 1.88 1.11", "O3 -0.88 -1.22 0.81", "O4 0.54 1.86 -1.46", "O5 0.50 -0.86 -1.56", "O 1.49 0.16 0.81", "H 0.54 2.47 -0.72", "Mg -1.17 -1.02 -2.72", "Mg 1.48 0.51 -2.72", "Mg -1.15 1.99 -2.67", "H 2.93 0.47 -0.66", "H -1.87 -2.31 -0.66", "Mg 1.42 -2.45 -2.63", "Mg 1.44 3.45 -2.67", "H -1.91 3.32 -0.64", "O -1.87 0.47 -1.46", "H -2.40 0.77 -0.72", "O -0.29 0.50 -3.86", "O 2.28 -0.99 -3.87", "O -0.28 -2.47 -3.87", "O 3.14 0.49 -1.60", "O -1.99 -2.47 -1.60", "O 2.28 1.98 -3.88", "O -1.98 3.44 -1.59", "O -0.27 3.45 -3.86", "O 0.57 4.88 -1.57", "O 3.13 3.43 -1.58", "O 0.57 -3.92 -1.57", "O 3.12 -2.45 -1.57", "H 0.56 -3.86 -0.62"]}, "run_times": ["the ground state of a slab in VASP, in PBEsol and then r²SCAN and then HSE06, with its answer to a field (111 atoms): 544 s on 16 vCPUs (AMD EPYC).", "a core hole of a slab in VASP, in PBEsol and then r²SCAN and then HSE06, 5 runs (111 atoms): 337 to 462 s each on 16 vCPUs (AMD EPYC, Intel Xeon)."]}